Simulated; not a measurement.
{"formula": "C8H8O", "space_group": "P2_1/c", "property": "orbital make-up of the electronic states", "method": {"name": "r²SCAN+rVV10, with Löwdin's projections of the states", "program": "our DFT code", "known_error": "In our tests on 61 crystals, our DFT code and VASP agreed within 0.05 eV on a centre and 1 point on a share nine times in ten, but another choice of orbitals often changes a share by 10 to 60% of itself, and typically moves a centre by 0.1 eV, or by 0.3 for an early metal's d and 0.7 for a metal's p."}, "notes": ["Our DFT code projects the states on free atoms' orbitals, made orthogonal by Löwdin's method, and our own script averages over energy, so counts and shares are approximate.", "A shell's centre is the mean energy of the middle 80% of its filled states, over all its element's atoms, and its marks are the means around their 10% and 90% points. Its count includes its share of the bonds, so a formally empty shell has one too.", "What a shell has below the lowest energy that is counted, as in the 2s bands of N, O and F, is left out, so its count can be short.", "Energies are from the valence-band top, and states are counted down to −12 eV. A shell may have gaps between its marks, so its centre is a mean and needn't be a level. Weight in a distant band can pull a mark far out, and the centre too.", "The shares of the highest filled and the lowest empty state are means over any states that are degenerate with them. Those within 0.3 eV can differ, since a flatter band nearby can outweigh that state.", "The rest of the states lies in shells that aren't named, such as most elements' outer s, or in no orbital, as between the atoms.", "The remaining notes are on the crystal's structure and ground state.", "In a crystal of molecules, the gap in r²SCAN+rVV10 was typically 35 to 45% narrower than by G₀W₀ in our tests."], "values": {"filled_shells": {"C 2p": {"electrons_per_atom": 2.8, "centre_eV": -4.16, "lower_mark_eV": -8.6, "upper_mark_eV": -0.6}, "H 1s": {"electrons_per_atom": 0.7, "centre_eV": -4.85, "lower_mark_eV": -8.9, "upper_mark_eV": -2.5}, "O 2p": {"electrons_per_atom": 4.6, "centre_eV": -2.84, "lower_mark_eV": -6.3, "upper_mark_eV": 0.0}}, "shares_within_0.3_eV_of_the_valence_band_top_percent": {"O 2p": 68, "C 2p": 26, "H 1s": 2, "the rest": 4}, "shares_within_0.3_eV_of_the_conduction_band_bottom_percent": {"C 2p": 74, "O 2p": 19, "H 1s": 3, "the rest": 3}, "shares_of_the_highest_filled_state_percent": {"O 2p": 66, "C 2p": 28, "H 1s": 2, "the rest": 4}, "shares_of_the_lowest_empty_state_percent": {"C 2p": 73, "O 2p": 19, "H 1s": 3, "the rest": 4}}, "structure": {"cell": {"a": 8.498, "b": 8.535, "c": 9.062, "beta": 110.51}, "sites": [["C", "4e", 0.0465, 0.1792, 0.1262], ["C", "4e", 0.113, 0.0517, 0.2255], ["C", "4e", 0.1375, 0.7013, 0.4547], ["C", "4e", 0.1556, 0.2087, 0.6027], ["C", "4e", 0.2562, 0.5897, 0.4198], ["C", "4e", 0.2857, 0.0366, 0.2992], ["C", "4e", 0.3276, 0.224, 0.677], ["C", "4e", 0.3934, 0.1485, 0.2753], ["H", "4e", 0.0301, 0.5355, 0.7457], ["H", "4e", 0.1036, 0.1092, 0.5271], ["H", "4e", 0.2301, 0.0315, 0.9428], ["H", "4e", 0.2402, 0.5972, 0.2948], ["H", "4e", 0.3354, 0.5623, 0.8767], ["H", "4e", 0.385, 0.6191, 0.4917], ["H", "4e", 0.4111, 0.1361, 0.6589], ["H", "4e", 0.4715, 0.6384, 0.1667], ["O", "4e", 0.1897, 0.6878, 0.0445]], "relaxed_in": "r²SCAN+rVV10", "starting_structure": "a measured one from the Crystallography Open Database"}, "ground_state": {"method": "r²SCAN+rVV10", "program": "our DFT code", "energy_above_hull_meV_per_atom": 159, "magnetic_order": "none"}, "notes_on_the_results": {"notes": ["The remaining notes are on the crystal's structure and ground state.", "Its volume ends 6% smaller than in the measured structure from which it began. The calculation leaves out thermal and zero-point expansion."]}, "run_times": {"this_property": ["Our DFT code, r²SCAN+rVV10 single point with density of states (68 atoms, 36 k-points, 7×7×7 k-mesh for the density of states): 1.9 min on 16 vCPUs (Intel Xeon)."]}}